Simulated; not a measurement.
{"material": "amorphous SiO₂/largely crystalline HfO₂ with an oxide layer of W", "family": "dipole layers between amorphous silica and largely crystalline hafnia", "design": {"dopant": "W", "codopant": null, "share": 50}, "added_cations_1e14_per_cm2": {"W": 7.26}, "method": "Learned potentials made this structure. NEP89 quenched the two films, and PET-MAD relaxed them, and then, with every mass set to 25 u, melted the middle of the stack at 5000 K, held it at 3200 K for 4.5 ps, cooled it to 1400 K in 9 ps and then to 100 K, and relaxed it. r²SCAN at 500 eV (PAW, Γ point, dipole correction) then relaxed it for up to 12 steps, towards 0.12 eV/Å. Atoms tagged 0 stayed where the potentials put them, and those tagged 2 moved as one body. The undoped stacks' and crystalline oxides' values were calculated beforehand in the DFT code, with the same PAW files. A threshold shift is the vacuum step of a blank, which is the same stack with a layer of HfO₂, less this stack's.", "check_against_measurements": "This method missed its check: for six elements, differences between mean shifts were 0.32 V off, where 0.25 was allowed and predicting no change gives 0.44. That supports a large change's direction, and not its size. The other quantities are unchecked. No measured shift was compared for W.", "limits": "There is no silicon channel, gate metal or fixed charge, and the layer was put at the interface by hand. The potentials have no explicit long-range electrostatics. PET-MAD's energies favour large dipoles more than r²SCAN's do, so it probably exaggerates differences between layers. The slab's free faces can set its gap. The melt's height is fixed by an assumed volume for each oxide, which the added thickness mostly repeats.", "note": "This is one small glass. Its step scatters from glass to glass by 0.6 to 1.2 V, depending on the layer, so only the mean of many is a prediction. A state's shares are as the DFT code divides it among the atoms, and another division would give other shares.", "zero_of_the_shifts": "The blank only adds HfO₂ to HfO₂, which should shift nothing, yet its vacuum step lies 0.26 ± 0.05 V from that of the stack with no layer, for an unknown cause. So the zero of these shifts is unsure by about that much, and those from the blank were mostly more negative than the measured ones. This layer's mean shift is negative from the blank and positive from the stack with no layer, so the calculation doesn't show which way it moves a threshold.", "threshold_shift_of_all_cells_V": {"mean": -0.239, "standard_error": 0.08, "cells": 127, "mean_from_the_stack_with_no_layer": 0.022}, "r2SCAN": {"vacuum_step_hafnia_less_silica_eV": -3.647, "slab_gap_eV": 1.199, "highest_filled_state_shares": {"O": 0.95, "Si": 0.05, "Hf": 0.0, "W": 0.0}, "lowest_empty_state_shares": {"O": 0.37, "Si": 0.0, "Hf": 0.03, "W": 0.6}, "threshold_shift_V": 2.224, "largest_force_left_eV_per_angstrom": 0.303, "dopants": {"W": {"effective_coordination_number": 4.36, "oxygen_bond_angstrom": 1.83, "share_of_its_oxygens_on_Si": 0.3, "share_of_its_oxygens_on_Hf": 0.23}}, "Si_O_Si_bridges": 44, "oxygens_on_one_Si": 9, "O_O_bonds": 0}, "structure_from_the_learned_potentials": {"cell_angstrom": [10.5, 10.5, 31.0], "elements": "O O Si O O O O O O Si Si O Si Si Si O O O Si O O O Si O O O Si Si O O Si O O O Si O Si O O Si O O O O O Si O Si O Si Si O O Si Si Si O O O O O Si O O O O Si Si O O O O Hf Hf O Hf O O Hf O Hf O O Hf Hf O Hf O Hf O O O O O O Hf O O O O O Hf O Hf O O Hf Hf O O Hf O O O O O O O O O Hf O O O O Hf O O Hf Hf Hf O O Hf O Hf Hf O O O O O Hf O W O O O W O O O O O W O O O O W W O O O O O O O W O W W O O O O", "tags": "10000100011111010100010000011110100100011101110110011100100100010010101011121212111122212122221111112211112121212221212212112212111122222222112211111111111111111111111111111111", "positions_angstrom": [[5.227, 4.261, 10.338], [2.27, 1.735, 8.563], [4.449, 5.534, 6.366], [8.019, 7.15, 5.373], [8.524, 3.012, 6.597], [10.143, 5.447, 10.52], [5.318, 6.712, 5.625], [0.569, 9.319, 8.813], [6.514, 10.289, 7.863], [2.941, 0.807, 9.914], [0.739, 7.875, 12.134], [5.956, 8.403, 9.98], [9.487, 1.391, 13.852], [1.655, 0.079, 12.513], [6.81, 8.898, 8.681], [8.91, 2.8, 13.31], [5.598, 1.404, 6.0], [8.326, 9.062, 9.292], [6.651, 0.181, 6.265], [6.735, 7.722, 7.571], [9.37, 0.597, 8.017], [3.125, 0.471, 13.13], [8.494, 4.187, 7.71], [1.124, 5.967, 8.488], [9.398, 8.479, 7.064], [2.342, 7.92, 7.342], [1.857, 1.486, 6.975], [9.712, 3.89, 10.291], [4.403, 0.437, 10.81], [7.214, 2.33, 15.48], [8.009, 3.939, 12.604], [7.057, 4.287, 8.41], [5.248, 6.388, 11.708], [2.818, 5.676, 6.272], [5.484, 4.293, 8.755], [0.35, 0.805, 13.218], [4.62, 2.615, 6.498], [8.17, 0.663, 5.828], [8.886, 5.684, 7.294], [5.803, 7.9, 11.521], [1.587, 8.996, 12.885], [7.262, 7.77, 12.264], [1.88, 10.378, 6.743], [4.826, 8.892, 12.339], [0.335, 2.884, 10.824], [1.145, 5.917, 10.091], [4.791, 5.529, 7.961], [1.866, 3.278, 11.181], [5.698, 0.53, 13.404], [1.972, 9.331, 7.977], [1.638, 6.504, 7.022], [8.295, 3.744, 11.027], [8.715, 7.867, 14.634], [5.226, 4.784, 11.856], [9.27, 1.555, 6.693], [6.573, 7.714, 5.951], [1.48, 7.325, 10.806], [0.367, 1.914, 6.416], [4.869, 4.063, 5.766], [9.835, 1.666, 15.47], [4.868, 2.918, 8.1], [9.285, 6.987, 6.412], [3.149, 9.836, 8.969], [6.4, 4.019, 12.697], [9.59, 3.572, 8.738], [6.321, 9.27, 5.478], [4.53, 0.016, 12.357], [9.541, 9.507, 8.32], [1.677, 0.277, 10.928], [3.066, 2.214, 6.178], [2.158, 4.797, 10.664], [0.346, 6.641, 6.02], [4.966, 4.336, 21.509], [8.413, 4.414, 21.462], [10.145, 0.643, 21.952], [3.152, 0.827, 24.09], [6.648, 0.294, 21.817], [8.402, 9.919, 23.611], [4.727, 9.871, 21.456], [6.65, 7.514, 25.624], [10.219, 1.939, 20.174], [5.08, 2.973, 20.04], [10.037, 5.87, 21.914], [6.734, 1.822, 20.223], [10.151, 6.075, 24.101], [3.148, 4.701, 25.575], [8.405, 3.41, 25.197], [2.265, 5.002, 14.954], [4.903, 8.662, 25.195], [8.059, 8.169, 20.389], [1.403, 7.191, 23.809], [4.9, 1.945, 23.804], [4.902, 7.193, 23.806], [3.149, 9.951, 25.558], [4.422, 3.152, 15.158], [8.554, 9.792, 21.452], [1.4, 6.118, 20.142], [10.212, 3.33, 21.694], [8.511, 0.539, 19.954], [10.364, 8.64, 21.347], [10.15, 7.513, 25.624], [3.152, 6.074, 24.101], [3.158, 0.626, 21.991], [1.42, 4.471, 21.414], [2.941, 8.628, 21.439], [4.003, 2.769, 17.907], [6.651, 6.077, 24.098], [3.189, 2.042, 19.785], [10.155, 2.26, 25.618], [3.126, 3.314, 21.471], [8.402, 8.665, 25.196], [5.256, 8.105, 20.647], [8.407, 4.669, 23.618], [1.406, 1.945, 23.799], [1.397, 9.916, 23.611], [1.339, 3.194, 19.738], [6.654, 9.957, 25.567], [8.435, 5.736, 19.8], [4.907, 9.918, 23.612], [10.156, 4.703, 25.575], [1.43, 9.938, 21.56], [3.152, 2.257, 25.624], [6.675, 5.784, 21.804], [2.8, 7.887, 18.659], [4.897, 4.667, 23.618], [4.901, 3.41, 25.199], [6.84, 2.015, 18.037], [6.652, 4.704, 25.569], [3.361, 6.986, 20.358], [6.611, 6.808, 19.859], [9.995, 7.032, 20.185], [3.213, 5.781, 21.996], [8.4, 7.194, 23.807], [10.154, 0.826, 24.091], [6.652, 2.263, 25.62], [1.402, 8.66, 25.196], [6.652, 0.828, 24.092], [3.154, 7.511, 25.627], [10.151, 9.955, 25.566], [8.403, 1.944, 23.804], [1.423, 0.658, 20.039], [3.552, 8.691, 16.492], [1.404, 3.409, 25.197], [1.402, 4.665, 23.616], [1.055, 1.207, 16.574], [1.093, 9.898, 16.311], [7.887, 0.104, 16.43], [6.751, 3.176, 21.816], [5.334, 2.839, 16.754], [3.041, 2.352, 10.722], [5.338, 0.882, 16.081], [0.243, 6.687, 13.133], [6.159, 8.929, 15.205], [8.467, 5.385, 13.184], [6.702, 0.235, 15.05], [0.189, 8.132, 18.486], [5.992, 7.485, 17.94], [6.014, 4.384, 17.032], [8.432, 3.014, 19.937], [8.388, 2.154, 16.926], [8.854, 7.208, 13.078], [4.862, 6.439, 15.534], [4.768, 0.54, 19.875], [1.93, 2.22, 15.367], [1.722, 3.207, 12.846], [8.237, 0.368, 13.866], [4.848, 5.654, 19.902], [8.79, 3.798, 17.071], [5.147, 7.887, 16.364], [9.714, 8.44, 11.875], [2.913, 3.667, 14.174], [1.603, 8.287, 17.338], [3.96, 4.411, 12.826], [2.215, 1.261, 17.855], [10.126, 1.598, 17.851], [1.361, 6.949, 16.359]]}, "structure_after_r2SCAN": {"cell_angstrom": [10.5, 10.5, 31.0], "elements": "O O Si O O O O O O Si Si O Si Si Si O O O Si O O O Si O O O Si Si O O Si O O O Si O Si O O Si O O O O O Si O Si O Si Si O O Si Si Si O O O O O Si O O O O Si Si O O O O Hf Hf O Hf O O Hf O Hf O O Hf Hf O Hf O Hf O O O O O O Hf O O O O O Hf O Hf O O Hf Hf O O Hf O O O O O O O O O Hf O O O O Hf O O Hf Hf Hf O O Hf O Hf Hf O O O O O Hf O W O O O W O O O O O W O O O O W W O O O O O O O W O W W O O O O", "tags": "10000100011111010100010000011110100100011101110110011100100100010010101011121212111122212122221111112211112121212221212212112212111122222222112211111111111111111111111111111111", "positions_angstrom": [[5.231, 4.295, 10.34], [2.27, 1.735, 8.563], [4.449, 5.534, 6.366], [8.019, 7.15, 5.373], [8.524, 3.012, 6.597], [10.179, 5.496, 10.525], [5.318, 6.712, 5.625], [0.569, 9.319, 8.813], [6.514, 10.289, 7.863], [2.952, 0.813, 9.882], [0.793, 7.938, 12.126], [5.941, 8.46, 9.979], [9.614, 1.569, 13.741], [1.732, 0.109, 12.491], [6.81, 8.898, 8.681], [9.031, 2.981, 13.238], [5.598, 1.404, 6.0], [8.327, 9.054, 9.294], [6.651, 0.181, 6.265], [6.735, 7.722, 7.571], [9.37, 0.597, 8.017], [3.195, 0.531, 13.106], [8.494, 4.187, 7.71], [1.124, 5.967, 8.488], [9.398, 8.479, 7.064], [2.342, 7.92, 7.342], [1.857, 1.486, 6.975], [9.722, 3.95, 10.272], [4.441, 0.481, 10.763], [7.358, 2.542, 15.292], [8.04, 4.077, 12.569], [7.057, 4.287, 8.41], [5.402, 6.461, 11.704], [2.818, 5.676, 6.272], [5.484, 4.293, 8.755], [0.46, 0.918, 13.167], [4.62, 2.615, 6.498], [8.17, 0.663, 5.828], [8.886, 5.684, 7.294], [5.864, 7.996, 11.521], [1.645, 9.042, 12.916], [7.324, 7.962, 12.264], [1.88, 10.378, 6.743], [4.868, 8.962, 12.355], [0.333, 2.935, 10.825], [1.177, 5.964, 10.081], [4.791, 5.529, 7.961], [1.869, 3.331, 11.14], [5.781, 0.627, 13.33], [1.972, 9.331, 7.977], [1.638, 6.504, 7.022], [8.292, 3.867, 10.997], [8.769, 8.008, 14.636], [5.297, 4.868, 11.829], [9.27, 1.555, 6.693], [6.573, 7.714, 5.951], [1.53, 7.362, 10.81], [0.367, 1.914, 6.416], [4.869, 4.063, 5.766], [9.968, 1.871, 15.354], [4.868, 2.918, 8.1], [9.285, 6.987, 6.412], [3.149, 9.836, 8.969], [6.427, 4.063, 12.7], [9.59, 3.572, 8.738], [6.321, 9.27, 5.478], [4.58, 0.081, 12.305], [9.541, 9.507, 8.32], [1.716, 0.253, 10.909], [3.066, 2.214, 6.178], [2.198, 4.83, 10.608], [0.346, 6.641, 6.02], [5.137, 4.67, 21.286], [8.589, 4.776, 21.238], [10.304, 0.991, 21.733], [3.329, 1.162, 23.859], [6.801, 0.631, 21.575], [8.578, 10.253, 23.38], [4.879, 10.196, 21.176], [6.827, 7.848, 25.393], [10.382, 2.306, 19.961], [5.235, 3.262, 19.87], [10.218, 6.223, 21.704], [6.923, 2.175, 20.006], [10.328, 6.409, 23.87], [3.324, 5.035, 25.344], [8.582, 3.744, 24.966], [2.319, 5.179, 14.938], [5.08, 8.996, 24.964], [8.244, 8.531, 20.159], [1.58, 7.525, 23.578], [5.077, 2.28, 23.573], [5.079, 7.527, 23.575], [3.326, 10.286, 25.327], [4.53, 3.35, 14.99], [8.719, 10.143, 21.224], [1.567, 6.457, 19.941], [10.383, 3.687, 21.484], [8.686, 0.892, 19.739], [10.519, 8.989, 21.152], [10.327, 7.847, 25.393], [3.329, 6.408, 23.87], [3.328, 0.914, 21.792], [1.592, 4.819, 21.185], [3.045, 9.037, 20.801], [4.117, 3.184, 17.742], [6.828, 6.412, 23.867], [3.337, 2.386, 19.542], [10.332, 2.595, 25.386], [3.282, 3.657, 21.256], [8.579, 8.999, 24.965], [5.416, 8.384, 20.505], [8.584, 5.004, 23.387], [1.583, 2.279, 23.568], [1.574, 10.251, 23.38], [1.495, 3.574, 19.508], [6.831, 10.291, 25.336], [8.627, 6.093, 19.59], [5.084, 10.252, 23.381], [10.333, 5.037, 25.344], [1.591, 10.284, 21.319], [3.328, 2.592, 25.393], [6.863, 6.136, 21.611], [3.135, 7.589, 18.052], [5.074, 5.001, 23.387], [5.078, 3.744, 24.968], [6.966, 2.34, 17.87], [6.829, 5.038, 25.338], [3.538, 7.262, 20.001], [6.8, 7.162, 19.672], [10.185, 7.391, 19.98], [3.404, 6.15, 21.736], [8.577, 7.528, 23.576], [10.33, 1.16, 23.86], [6.828, 2.598, 25.389], [1.579, 8.995, 24.964], [6.828, 1.162, 23.861], [3.331, 7.845, 25.396], [10.328, 10.289, 25.335], [8.58, 2.279, 23.573], [1.578, 1.067, 19.873], [3.599, 9.223, 16.322], [1.581, 3.744, 24.966], [1.579, 5.0, 23.385], [1.182, 1.434, 16.465], [1.176, 10.151, 16.174], [7.998, 0.343, 16.349], [6.933, 3.535, 21.598], [5.445, 3.12, 16.568], [3.02, 2.353, 10.748], [5.488, 1.16, 15.992], [0.259, 6.756, 13.113], [6.24, 9.148, 15.183], [8.428, 5.537, 13.169], [6.828, 0.459, 14.942], [0.575, 8.424, 18.357], [6.106, 7.875, 17.83], [6.188, 4.651, 16.708], [8.597, 3.38, 19.72], [8.52, 2.415, 16.731], [8.894, 7.346, 13.076], [4.816, 6.77, 15.526], [4.883, 0.838, 19.611], [2.047, 2.421, 15.245], [1.724, 3.412, 12.81], [8.348, 0.555, 13.778], [5.081, 5.944, 19.672], [8.938, 4.05, 16.857], [5.14, 8.226, 16.314], [9.79, 8.559, 11.88], [2.943, 3.87, 14.092], [1.831, 8.472, 17.031], [3.982, 4.619, 12.77], [2.4, 1.488, 17.701], [10.275, 1.895, 17.723], [1.3, 7.343, 15.92]]}, "run_times": ["melt and quench of 2 cells with the learned potential PET-MAD, 64 runs (176 atoms): 2,266 to 5,828 s each on 4 vCPUs (AMD EPYC, Intel Xeon).", "r²SCAN relaxation, 126 runs (176 atoms): 113 to 816 s each on 16 vCPUs (AMD EPYC, Intel Xeon).", "HSE06 single point, 4 runs (176 atoms): 574 to 992 s each on 16 vCPUs (AMD EPYC, Intel Xeon).", "r²SCAN relaxation (176 atoms): 554 s on 16 vCPUs (AMD EPYC)."]}